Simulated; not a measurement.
{"formula": "CuCo2S4", "space_group": "Fd-3m", "property": "surface energy and work function", "of": {"face": "(1 0 0)", "terminations": ["2 S, with 2 Co at 0.11 Å beneath it as cut", "Cu, with 2 S at 1.06 Å beneath it as cut"]}, "method": {"name": "r²SCAN on a slab", "program": "dft", "known_error": "In our r²SCAN tests, work functions were 0.2 eV too low on average and up to 0.7 (37 faces of 16 crystals), and five elements' mean surface energies within 21% of measurement; compounds' are untested."}, "notes": ["The slab has no spin, so any moment that Co would take up at the face is left out.", "The surface stress is rough: in our test on one face of a metal, it went from 0.8 to 1.9 N/m with the mesh and the thickness.", "The cut breaks 9.0 Co–S (2.25 Å) and 4.5 Cu–S (2.24 Å) bonds per nm², for the two new faces together.", "The slab's two sides differ, so its energy and stress are their means, and any pair of numbers is in the order of the terminations.", "The slab is bare and stoichiometric. A learned potential (PET-OMat) chose its cut and starting positions, from which r²SCAN relaxed it, with its middle held. A reconstruction may have been missed, and no other thickness was tried."], "structure": {"origin_choice": 2, "cell": {"a": 9.428}, "sites": [["Cu", "8a", 0.125, 0.125, 0.125], ["Co", "16d", 0.5, 0.5, 0.5], ["S", "32e", 0.2621, 0.2621, 0.2621]], "relaxed_in": "r²SCAN", "starting_structure": "a measured one from the Crystallography Open Database", "slab": {"atoms": 42, "thickness_A": 14.1, "surface_cell": {"a": 6.67, "b": 6.67, "gamma": 90.0}}}, "values": {"mean_surface_energy_J_per_m2": 0.9, "work_function_eV": [5.8, 4.88], "mean_tensile_surface_stress_averaged_over_directions_N_per_m": -0.3, "outer_atoms_move_out_from_slab_middle_A": [{"S": -0.1}, {"Cu": -0.46}]}, "ground_state": {"method": "r²SCAN", "program": "dft", "energy_above_hull_meV_per_atom": 0, "magnetic_order": "none"}, "notes_on_the_results": {"notes": ["Another cut of this face gives 0.88 J/m²."]}, "run_times": {"this_property": ["The learned potential PET-OMat, first guess at the structure, which DFT may not use (14 atoms): 10 s on 4 vCPUs (AMD EPYC).", "The learned potential PET-OMat, screening and relaxations of candidate slabs, 3 runs (at most 112 atoms): from 2.0 min (1 face) to 6.0 min (8 faces) on 16 vCPUs, summing to 10 min.", "r²SCAN relaxation in a fixed cell, 5 runs (cell with vacuum): from 33 s (28 atoms, 36 k-points, 5 steps) to 2.4 min (84 atoms, 16 k-points, 6 steps) on 16 vCPUs (AMD EPYC), summing to 6.8 min.", "r²SCAN single point, 7 runs: from 29 s (28 atoms, 81 k-points, cell with vacuum) to 2.5 min (84 atoms, 36 k-points, cell with vacuum) on 16 vCPUs (AMD EPYC), summing to 9.8 min.", "r²SCAN single point, 3 runs (14 atoms): from 99 s (972 k-points) to 2.9 min (1,080 k-points) on 4 vCPUs (AMD EPYC), summing to 6.3 min.", "Together these used 7.6 vCPU-hours.", "These runs were for 5 cuts of its faces together."]}}